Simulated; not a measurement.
{"formula": "Cs6Au2I2Cl", "space_group": "C2/m", "property": "relaxed structure and formation energy", "method": {"name": "r²SCAN+rVV10", "program": "our DFT code"}, "notes": ["The values with spin–orbit coupling rest on a further run, with no atom moved and the spins started along c. All the others leave it out. In our tests on six compounds, our DFT code and VASP differed by 0.01 eV per atom on average in the coupling's effect on the formation energy.", "The hull is built from a list of measured and predicted phases of these elements, in the same method. Most of those were relaxed by a learned potential and then loosely by DFT, which in a few left the potential's cell as it was.", "In our tests the cohesive energies of 22 transition metals missed by 0.4 eV per atom on average, and a compound carries its elements' errors in proportion.", "A label such as Cs1 counts that element's sites, in the structure's order.", "The formation energy is relative to bcc Cs, fcc Au, solid I₂ and Cl₂ molecules.", "Our list of phases has no other structure of this formula, so none was compared.", "r²SCAN+rVV10 can give a metal moments that are too large, or that the real one lacks, and can choose the wrong order."], "caution": "Some of these results are doubtful; see the notes after them.", "structure": {"cell": {"a": 9.068, "b": 15.499, "c": 8.978, "beta": 110.07}, "sites": [["Cs", "4i", 0.2513, 0, 0.7793], ["Cs", "8j", 0.2441, 0.1601, 0.2309], ["Au", "4g", 0, 0.3288, 0], ["I", "4h", 0, 0.1677, 0.5], ["Cl", "2a", 0, 0, 0]], "relaxed_in": "r²SCAN+rVV10", "before_relaxation": {"source": "a calculated one from the Alexandria database", "space_group": "C2/m", "cell": {"a": 9.281, "b": 15.845, "c": 9.349, "beta": 109.67}, "sites": [["Cs", "4i", 0.2433, 0, 0.7766], ["Cs", "8j", 0.2394, 0.1635, 0.2308], ["Au", "4g", 0, 0.3331, 0], ["I", "4h", 0, 0.1676, 0.5], ["Cl", "2a", 0, 0, 0]]}}, "values": {"formation_energy_eV_per_atom": -1.12, "energy_above_hull_meV_per_atom": 83, "cohesive_energy_eV_per_atom": 2.62, "band_gap_eV": 0.0, "states_at_fermi_level_per_eV_per_atom": 0.05, "unenhanced_sommerfeld_coefficient_mJ_per_K2_per_mol_of_atoms": 0.12, "density_g_per_cm3": 4.15, "volume_Å3_per_atom": 53.87, "magnetic_order": "ferromagnetic", "kind_of_order_is_decided_in_this_method": true, "net_moment_μB_per_formula_unit": 0.99, "formation_energy_with_spin_orbit_eV_per_atom": -1.093, "band_gap_with_spin_orbit_eV": 0.0, "states_at_fermi_level_with_spin_orbit_per_eV_per_atom": 0.08, "dimensions_of_bonding": 3, "is_polar": false, "nearest_neighbours_Å": {"Cs–Cl": 3.49, "Cs–Au": 3.59, "Cs–I": 3.78}, "neighbours": {"Cs1": "1 Cl at 3.50 Å, 2 Au at 3.60 Å and 2 I at 3.78 Å [CsClI₂, with angles of 87 and 91°]", "Cs2": "1 Cl at 3.49 Å, 2 Au at 3.59 and 3.61 Å and 2 I at 3.80 and 3.81 Å [CsClI₂, flat, with angles of 86, 91 and 177°]", "Au": "6 Cs (2 at 3.59, 2 at 3.60 and 2 at 3.61 Å) [octahedron, angles 83 to 95°]", "I": "6 Cs (2 at 3.78, 2 at 3.80 and 2 at 3.81 Å) [ICs₆ octahedron, angles 85 to 94°]", "Cl": "6 Cs (4 at 3.49 and 2 at 3.50 Å) [ClCs₆ octahedron, angles 86 to 94°]"}, "lowest_mixture_of_other_formulas": [{"formula": "CsI", "space_group": "Pm-3m", "share_of_atoms": 0.364, "formation_energy_eV_per_atom": -1.802, "structure_is_from": "the Materials Project"}, {"formula": "Cs5Au3", "space_group": "P4/ncc", "share_of_atoms": 0.291, "formation_energy_eV_per_atom": -0.253, "structure_is_from": "Alexandria"}, {"formula": "CsCl", "space_group": "Pm-3m", "share_of_atoms": 0.182, "formation_energy_eV_per_atom": -2.341, "structure_is_from": "the Materials Project"}, {"formula": "Cs5Au4", "space_group": "Pnma", "share_of_atoms": 0.164, "formation_energy_eV_per_atom": -0.295, "structure_is_by_analogy": true}], "energy_above_that_mixture_meV_per_atom": 83}, "notes_on_the_results": {"notes": ["DFT reaches this structure both by itself and after a learned potential has taken the relaxation's first steps. No distortion of lower symmetry was looked for, except any that an order of spins or orbitals brings, so the crystal may be unstable against one.", "The states at the Fermi level are averaged over about 0.1 eV. Its bands overlap so little that this average may be what gives it most of them, so they and the Sommerfeld coefficient are only rough.", "Any gap is under 0.05 eV, as the valence and conduction bands touch or nearly do. They are at most 0.02 eV apart.", "With spin–orbit coupling it has no gap, as the valence and conduction bands, of both spins together, touch.", "Its bands, in r²SCAN+rVV10, touch or overlap only slightly, and that functional can close a real gap."], "on_the_method": {"known_error": "On compounds with a large volume per atom in our tests, it missed measured formation enthalpies by 0.06 eV per atom and volumes by 1.7% on average. Its competing phases and elements may have used any of our builds. Put on one zero, their energies agreed within 0.13 meV per atom in nine of ten, but about one magnetic run in fifty ended in another state."}}, "run_times": {"relaxation_and_ground_state": ["The learned potential PET-MAD, first guess at the structure, which DFT may not use (11 atoms): 12 s on 4 vCPUs (Intel Xeon).", "Our DFT code, r²SCAN+rVV10 single point, 12 runs: from 8 s (11 atoms, 3×3×3 k-mesh, spin-polarised) to 26 s (22 atoms, 32 k-points, spin-polarised, light settings) on 16 vCPUs (Intel Xeon), summing to 3.6 min.", "Our DFT code, r²SCAN+rVV10 relaxation, 6 runs (11 atoms): from 21 s (3×3×3 k-mesh, spin-polarised, 4 steps) to 58 s (80 k-points, spin-polarised, 6 steps) on 16 vCPUs (Intel Xeon), summing to 3.7 min.", "Our DFT code, r²SCAN+rVV10 single point with band energies, 5 runs (11 atoms, 180 k-points, spin-polarised): from 34 s (bands at 15 k-points) to 63 s (bands at 132 k-points) on 16 vCPUs (Intel Xeon), summing to 4.0 min.", "Our DFT code, r²SCAN+rVV10 single point with density of states (11 atoms, 36 k-points, 288-point k-mesh for the density of states, spin-polarised): 76 s on 16 vCPUs (Intel Xeon).", "Our DFT code, r²SCAN+rVV10+SOC single point with density of states (11 atoms, 36 k-points, 288-point k-mesh for the density of states): 8.7 min on 16 vCPUs (Intel Xeon).", "Our DFT code, r²SCAN+rVV10+SOC single point with band energies (11 atoms, 36 k-points, bands at 18 k-points): 75 s on 16 vCPUs (Intel Xeon).", "Together these used 6.0 vCPU-hours."]}}